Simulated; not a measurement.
{"material": "amorphous Ca₀.₆Al₀.₄O₁.₂ on monolayer MoTe₂", "family": "amorphous insulators on monolayer channels", "design": {"channel": "MoTe2", "host": "Ca", "guest": "Al", "share": 0.4, "nitrogen": 0}, "what": "one cell of amorphous Ca₀.₆Al₀.₄O₁.₂", "formula": "Al22Ca33O66", "method": "Quenched from the melt with the learned potential PET-MAD, which also gave the vibrations, and relaxed with its cell in r²SCAN (our DFT code). The gap with vibrations is from one snapshot, so its difference from the gap at rest is noisy. A gap is at Γ. It passes over one filled level for every 20 anions, and up to as many empty ones that are spread over fewer than ten atoms. Our DFT code is version 0.2.0, and VASP is version 6.6.1, in our patched build r10. PET-MAD gives forces in two ways, as the gradient of its energy and by a quicker direct prediction, which needn't agree with it. This cell was quenched with the gradient, and the glasses in the method's own check against measurements with the direct forces. The optical permittivity is from r²SCAN in VASP.", "check_against_measurements": {"summary": "This method failed its check, against 20 barriers for holes by photoemission on MoS₂ and WS₂ of one or more layers. A change of insulator was 1.31 eV off (root mean square), where 0.5 was allowed and predicting no change gives 1.28. The values were 1.0 eV off, and the worst, one each of TiO₂ and ZnO, 2.5 eV. Three changes of channel on silica were 0.95 eV off, against 0.57. Six conduction edges by internal photoemission were from 0.4 eV too low to 1.4 eV too high. These figures are from before hydrogen was tethered to the anions in the melt. The channel's gap, which the barrier for electrons subtracts, is unchecked, as are the density, the permittivity and the bonds.", "properties": {}}, "caveats": ["By our own rule, a cell is partly crystallised if its cations' strongest Bragg peak is over half a perfect crystal's. Glassy ones have 0.15 to 0.4 of it, and some lie between.", "The hybrid's gaps of these glasses can miss those of real films by about 2 eV either way. Silica's is 9.9 eV against a measured 8.9 (Afanas'ev and Stesmans, 2000)."], "quench_ps": 14.7, "partly_crystallised": false, "density_g_cm3": 2.877, "optical_permittivity_zz": 2.923, "gap_ev": {"r2scan": 3.859, "hse06": 4.846, "dielectric_dependent_pbe0": 6.412, "dielectric_dependent_pbe0_with_vibrations": 6.199}, "cations": {"Al": {"anions_around": 4.091, "median_bond_angstrom": 1.768}, "Ca": {"anions_around": 5.455, "median_bond_angstrom": 2.353}}, "largest_force_left_ev_angstrom": 0.055, "structure_from_learned_potential": {"lattice_angstrom": [[11.968, 0.0, 0.0], [0.0, 11.968, 0.0], [0.0, 0.0, 11.968]], "sites_fractional": [["O", 0.2765, 0.4304, 0.0499], ["Ca", 0.9746, 0.7394, 0.6334], ["O", 0.2344, 0.6098, 0.9093], ["O", 0.297, 0.8009, 0.809], ["Al", 0.3409, 0.6022, 0.3797], ["O", 0.6245, 0.9522, 0.6169], ["Al", 0.5059, 0.3411, 0.8803], ["O", 0.7473, 0.2299, 0.3788], ["Al", 0.6113, 0.2718, 0.1081], ["O", 0.0328, 0.5796, 0.5531], ["O", 0.9186, 0.6962, 0.3574], ["O", 0.0119, 0.2552, 0.7794], ["Ca", 0.7289, 0.0582, 0.7567], ["O", 0.23, 0.6411, 0.6582], ["Al", 0.7717, 0.1106, 0.0], ["O", 0.3928, 0.9538, 0.0752], ["Al", 0.6927, 0.3662, 0.7288], ["Al", 0.1696, 0.536, 0.572], ["Al", 0.1966, 0.6914, 0.7934], ["Al", 0.9997, 0.9871, 0.5907], ["Ca", 0.6259, 0.5882, 0.5516], ["Ca", 0.0416, 0.0888, 0.0863], ["Ca", 0.0443, 0.5466, 0.3404], ["Ca", 0.5997, 0.2645, 0.4959], ["O", 0.1644, 0.9647, 0.162], ["Al", 0.3835, 0.1323, 0.4309], ["Ca", 0.472, 0.0963, 0.9594], ["O", 0.9123, 0.8824, 0.5213], ["Al", 0.4776, 0.9847, 0.5967], ["O", 0.2155, 0.5466, 0.4317], ["O", 0.4579, 0.1459, 0.577], ["Ca", 0.3946, 0.2636, 0.1889], ["O", 0.4465, 0.6083, 0.0177], ["O", 0.7532, 0.236, 0.0797], ["Ca", 0.2239, 0.9853, 0.7798], ["O", 0.2832, 0.1548, 0.0446], ["Ca", 0.7588, 0.4029, 0.2816], ["Al", 0.6601, 0.8127, 0.2583], ["O", 0.4087, 0.4491, 0.8494], ["O", 0.5236, 0.7755, 0.2301], ["O", 0.5631, 0.1467, 0.1713], ["O", 0.0314, 0.0943, 0.5015], ["Ca", 0.5338, 0.5715, 0.1884], ["Ca", 0.8929, 0.3422, 0.9639], ["O", 0.6883, 0.7522, 0.3989], ["O", 0.7249, 0.6755, 0.9159], ["O", 0.7597, 0.5212, 0.4335], ["O", 0.7955, 0.8894, 0.8248], ["O", 0.8534, 0.0178, 0.0827], ["O", 0.9617, 0.7937, 0.0681], ["O", 0.6533, 0.0513, 0.9426], ["Al", 0.9621, 0.8365, 0.3864], ["Ca", 0.674, 0.861, 0.9639], ["O", 0.2565, 0.178, 0.7542], ["O", 0.0694, 0.0361, 0.895], ["O", 0.9249, 0.0499, 0.7014], ["O", 0.9251, 0.5247, 0.9852], ["Ca", 0.7405, 0.105, 0.244], ["O", 0.1808, 0.372, 0.2508], ["Ca", 0.8755, 0.4939, 0.5697], ["Ca", 0.1838, 0.7919, 0.2387], ["Ca", 0.2002, 0.2733, 0.9331], ["Ca", 0.2334, 0.8072, 0.5314], ["O", 0.4409, 0.9899, 0.4427], ["Ca", 0.1386, 0.2377, 0.6146], ["Ca", 0.9325, 0.2287, 0.4117], ["Al", 0.0526, 0.3098, 0.2034], ["O", 0.1058, 0.8514, 0.3938], ["O", 0.7521, 0.2376, 0.6795], ["O", 0.9601, 0.3252, 0.5671], ["O", 0.0495, 0.7121, 0.817], ["O", 0.3298, 0.0913, 0.2676], ["O", 0.1074, 0.9018, 0.6479], ["O", 0.6024, 0.4172, 0.6247], ["Ca", 0.5707, 0.5901, 0.8748], ["O", 0.9019, 0.9228, 0.2864], ["Al", 0.9764, 0.1183, 0.8196], ["Ca", 0.1449, 0.0565, 0.3541], ["Al", 0.286, 0.0389, 0.1331], ["Ca", 0.8617, 0.5905, 0.8237], ["O", 0.2357, 0.4092, 0.6029], ["O", 0.2482, 0.1749, 0.4698], ["O", 0.5985, 0.3921, 0.1861], ["Al", 0.3958, 0.157, 0.7122], ["Ca", 0.4048, 0.5014, 0.6557], ["O", 0.5083, 0.6575, 0.7063], ["Al", 0.7803, 0.6427, 0.3563], ["O", 0.4996, 0.2843, 0.0128], ["O", 0.6581, 0.9524, 0.3081], ["Al", 0.342, 0.5232, 0.9587], ["O", 0.4152, 0.8422, 0.6035], ["O", 0.5221, 0.8149, 0.8571], ["O", 0.6374, 0.4026, 0.8589], ["Al", 0.877, 0.8857, 0.1479], ["Ca", 0.2834, 0.3556, 0.4177], ["O", 0.362, 0.5167, 0.2604], ["Al", 0.4328, 0.7863, 0.7401], ["O", 0.4897, 0.225, 0.7976], ["O", 0.3154, 0.7454, 0.3652], ["Ca", 0.9642, 0.8728, 0.8893], ["O", 0.1508, 0.6049, 0.1823], ["O", 0.836, 0.4176, 0.7466], ["Ca", 0.4882, 0.9869, 0.243], ["O", 0.455, 0.5899, 0.4705], ["Ca", 0.7371, 0.9306, 0.471], ["Ca", 0.483, 0.7924, 0.4259], ["Ca", 0.8156, 0.6476, 0.0765], ["O", 0.7458, 0.8182, 0.1398], ["Al", 0.241, 0.4873, 0.1809], ["O", 0.7994, 0.6567, 0.6527], ["Ca", 0.6841, 0.7861, 0.7268], ["Al", 0.8953, 0.2891, 0.6911], ["O", 0.8566, 0.1559, 0.8936], ["O", 0.4437, 0.2602, 0.3816], ["O", 0.0467, 0.2845, 0.056], ["Ca", 0.0716, 0.6286, 0.0107], ["O", 0.0352, 0.1744, 0.2577], ["O", 0.9513, 0.3919, 0.2756], ["O", 0.7263, 0.5997, 0.2279], ["O", 0.4127, 0.0119, 0.7374], ["Ca", 0.3919, 0.7889, 0.9898]]}, "structure_after_r2scan": {"lattice_angstrom": [[11.942, 0.228, -0.197], [0.228, 11.932, -0.363], [-0.197, -0.363, 12.055]], "sites_fractional": [["O", 0.2559, 0.4419, 0.0329], ["Ca", 0.9705, 0.7475, 0.635], ["O", 0.2461, 0.6313, 0.9154], ["O", 0.2989, 0.8076, 0.806], ["Al", 0.3464, 0.5968, 0.3674], ["O", 0.6232, 0.9516, 0.6199], ["Al", 0.51, 0.3391, 0.885], ["O", 0.7501, 0.2294, 0.3833], ["Al", 0.609, 0.2702, 0.1154], ["O", 0.0374, 0.5859, 0.5436], ["O", 0.9157, 0.699, 0.3474], ["O", 0.9998, 0.2572, 0.7884], ["Ca", 0.7234, 0.0607, 0.7603], ["O", 0.2366, 0.6383, 0.6639], ["Al", 0.7723, 0.1096, 0.0023], ["O", 0.395, 0.9583, 0.0719], ["Al", 0.6878, 0.3677, 0.7271], ["Al", 0.1743, 0.5391, 0.5704], ["Al", 0.2002, 0.6993, 0.7954], ["Al", 0.0011, 0.9878, 0.5879], ["Ca", 0.6187, 0.5784, 0.55], ["Ca", 0.0404, 0.0899, 0.0854], ["Ca", 0.0482, 0.555, 0.3409], ["Ca", 0.5993, 0.2552, 0.4982], ["O", 0.1676, 0.9649, 0.1564], ["Al", 0.3795, 0.1284, 0.4362], ["Ca", 0.4712, 0.0986, 0.9687], ["O", 0.9129, 0.8844, 0.5156], ["Al", 0.4739, 0.9785, 0.5969], ["O", 0.2325, 0.548, 0.4376], ["O", 0.4528, 0.1428, 0.5823], ["Ca", 0.4002, 0.2669, 0.2035], ["O", 0.4519, 0.6048, 0.0245], ["O", 0.7525, 0.2348, 0.0895], ["Ca", 0.2232, 0.9873, 0.7801], ["O", 0.2816, 0.1599, 0.0535], ["Ca", 0.7596, 0.4002, 0.2877], ["Al", 0.664, 0.8219, 0.2556], ["O", 0.4096, 0.4476, 0.8523], ["O", 0.5274, 0.788, 0.2207], ["O", 0.5604, 0.145, 0.1663], ["O", 0.0322, 0.0918, 0.5035], ["Ca", 0.5342, 0.5688, 0.1993], ["Ca", 0.8875, 0.3433, 0.9629], ["O", 0.6921, 0.7627, 0.3903], ["O", 0.7272, 0.6744, 0.9198], ["O", 0.7619, 0.5299, 0.4342], ["O", 0.7974, 0.8867, 0.8236], ["O", 0.8575, 0.0114, 0.0769], ["O", 0.9679, 0.7886, 0.0679], ["O", 0.6529, 0.0514, 0.9436], ["Al", 0.9616, 0.8381, 0.3812], ["Ca", 0.6787, 0.8611, 0.9631], ["O", 0.2554, 0.1832, 0.7612], ["O", 0.0701, 0.0402, 0.8942], ["O", 0.9216, 0.0484, 0.6985], ["O", 0.9308, 0.5229, 0.9775], ["Ca", 0.7445, 0.102, 0.245], ["O", 0.1814, 0.3703, 0.2439], ["Ca", 0.8826, 0.4983, 0.5676], ["Ca", 0.1812, 0.7906, 0.23], ["Ca", 0.1898, 0.2706, 0.9405], ["Ca", 0.2347, 0.7993, 0.525], ["O", 0.4364, 0.9836, 0.4435], ["Ca", 0.1386, 0.239, 0.6187], ["Ca", 0.9356, 0.2273, 0.4144], ["Al", 0.0493, 0.3095, 0.2084], ["O", 0.1061, 0.8478, 0.3883], ["O", 0.7513, 0.236, 0.6786], ["O", 0.9612, 0.3244, 0.5736], ["O", 0.0526, 0.717, 0.815], ["O", 0.329, 0.0923, 0.2718], ["O", 0.1108, 0.9008, 0.6432], ["O", 0.5903, 0.4119, 0.6245], ["Ca", 0.5712, 0.5932, 0.8776], ["O", 0.9075, 0.9308, 0.2844], ["Al", 0.9709, 0.1187, 0.8199], ["Ca", 0.1436, 0.0511, 0.3532], ["Al", 0.2855, 0.0421, 0.1336], ["Ca", 0.8641, 0.5982, 0.8226], ["O", 0.2304, 0.4068, 0.6001], ["O", 0.2426, 0.1738, 0.4716], ["O", 0.5907, 0.3844, 0.2072], ["Al", 0.394, 0.1551, 0.7172], ["Ca", 0.401, 0.4859, 0.6705], ["O", 0.5016, 0.6451, 0.7039], ["Al", 0.7794, 0.644, 0.3534], ["O", 0.5007, 0.2915, 0.0164], ["O", 0.6608, 0.9628, 0.3109], ["Al", 0.3426, 0.527, 0.9614], ["O", 0.4221, 0.8323, 0.5995], ["O", 0.5241, 0.8095, 0.8553], ["O", 0.6386, 0.3997, 0.8608], ["Al", 0.8822, 0.8844, 0.1471], ["Ca", 0.2724, 0.3483, 0.4184], ["O", 0.3582, 0.5051, 0.2473], ["Al", 0.4315, 0.7811, 0.7365], ["O", 0.4944, 0.218, 0.803], ["O", 0.3135, 0.7396, 0.3543], ["Ca", 0.966, 0.877, 0.8985], ["O", 0.1424, 0.6029, 0.1842], ["O", 0.8259, 0.4261, 0.7371], ["Ca", 0.4892, 0.99, 0.2416], ["O", 0.4813, 0.5975, 0.4269], ["Ca", 0.7342, 0.9381, 0.4765], ["Ca", 0.484, 0.7905, 0.4112], ["Ca", 0.8206, 0.6429, 0.0807], ["O", 0.7511, 0.8199, 0.141], ["Al", 0.232, 0.4823, 0.1731], ["O", 0.803, 0.661, 0.6527], ["Ca", 0.6799, 0.789, 0.7221], ["Al", 0.891, 0.2927, 0.6895], ["O", 0.8526, 0.1523, 0.8982], ["O", 0.4392, 0.2545, 0.3926], ["O", 0.0366, 0.2823, 0.0618], ["Ca", 0.0784, 0.6232, 0.0062], ["O", 0.0374, 0.1758, 0.2597], ["O", 0.954, 0.3958, 0.2882], ["O", 0.7296, 0.5903, 0.2233], ["O", 0.4075, 0.009, 0.7324], ["Ca", 0.3955, 0.7885, 0.99]]}, "run_times": ["r²SCAN and HSE06 on the channel in our DFT code, 2 runs (3 to 12 atoms): 17 to 235 s each on 16 vCPUs (AMD EPYC, Intel Xeon).", "melt and quench of the film with PET-MAD, 16 runs (177 atoms): 2,945 to 3,987 s each on 4 vCPUs (AMD EPYC).", "relaxation of the sheet on the film with PET-MAD and D3, 16 runs (213 atoms): 524 to 851 s each on 4 vCPUs (AMD EPYC, Intel Xeon).", "r²SCAN+rVV10 relaxation of the stack in our DFT code, 15 runs (213 atoms): 108 to 261 s each on 16 vCPUs (AMD EPYC, Intel Xeon).", "melt, quench and vibrations of the glass with PET-MAD, on its energy's gradient, 6 runs (121 atoms): 2,101 to 5,324 s each on 4 vCPUs (AMD EPYC, Intel Xeon).", "r²SCAN relaxation of the glass in our DFT code, 6 runs (121 atoms): 118 to 195 s each on 16 vCPUs (AMD EPYC, Intel Xeon).", "levels of the glass in our DFT code, once with HSE06 and twice with dielectric-dependent PBE0, 6 runs (121 atoms): 244 to 466 s each on 16 vCPUs (AMD EPYC, Intel Xeon).", "r²SCAN+rVV10 relaxation of the stack in our DFT code, with no result as it stopped with an error, 2 runs: 230 to 314 s each on 16 vCPUs (AMD EPYC)."]}